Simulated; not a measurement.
{"material": "amorphous Hf₄₀Si₃₇Al₂₃ oxide", "nominal_atomic_percent": {"Al": 7.97, "Hf": 13.86, "O": 65.34, "Si": 12.82}, "how_its_cells_were_made": "The learned potential PET-MAD-S 1.6 cooled 6 melts of about 101 atoms (starting temperature 4100 to 4500 K) at 91 to 98 K/ps, with its pressure corrected to DFT's, to 45% of their starting temperature, and then to 300 K in a few ps. VASP, in r²SCAN+rVV10 without spin, then relaxed each glass's atoms and volume at 0 K. Springs kept the hot anions from pairing. So fast a quench leaves more disorder than a real glass has, and the composition may really crystallise or unmix.", "cells": 6, "density": {"method": "The volume that VASP's r²SCAN+rVV10 gave after the learned potential's quench.", "known_error": "It was 4% from the measured density (root mean square) in 45 oxide glasses and dense films.", "g_per_cm3": 5.45}, "thermal_conductivity": {"method": "Calculated by the harmonic theory of Allen and Feldman, in r²SCAN+rVV10 without spin, by our plane-wave PAW DFT code. That relaxed each cell's atoms again at its volume, to 0.003 eV/Å, and found its force constants by perturbation theory, at 500 eV and Γ. They were interpolated to 4×4×4 wavevectors, with the long-ranged forces of the Born charges. A mode's diffusivity sums its couplings to the others by the heat flux, and we gave that sum's delta function a Gaussian's standard deviation of 1.3 to 1.4 meV, which is four spacings of the lower half of the modes. The modes have Bose–Einstein statistics, and the structure is frozen at every temperature. Anharmonicity, the long free paths of sound waves, any electrons' heat and a film's interfaces are left out.", "known_error": "It usually reads low, and it failed its check on films. For about 55 bulk oxide glasses at room temperature, it gave a median 0.8 of the measured value, and 0.65 to 1.1 for eight in ten. About a quarter of those were measured as diffusivities, which we multiplied by our own heat capacities. For 19 oxide and nitride films the median was 0.8 too, but that range was 0.5 to 1.6, and it predicted the changes between one laboratory's films no better than assuming none. In–Zn and In–Ga–Zn oxides read 0.45 to 0.75, and no oxide of Hf or Zr could be checked. Other temperatures are nearly unchecked, and the cold values can be much lower still, as Si₃N₄'s was at 100 K.", "numerical_tests": "In tests on three to fourteen oxide cells each, other k-points, a higher cutoff or HSE06 moved the value at 300 K by under 2%. Twice the atoms moved Al₂O₃'s by 2%, and SiO₂'s by −1 ± 8%. VASP's force constants, with our own sum, agreed within 3% in two cells.", "cautions": ["Some of these results are doubtful; see the notes after them."], "at_300_k_w_per_m_k": 0.728, "its_standard_error_over_the_cells": 0.02, "by_cell_at_300_k_w_per_m_k": {"1": 0.745, "2": 0.676, "3": 0.796, "4": 0.701, "5": 0.749, "6": 0.699}, "thermal_diffusivity_at_300_k_mm2_per_s": 0.327, "by_temperature_w_per_m_k": {"100 K": 0.345, "150 K": 0.485, "200 K": 0.59, "250 K": 0.669, "300 K": 0.728, "400 K": 0.806, "500 K": 0.854, "600 K": 0.884}, "notes_on_the_results": {"cautions": ["In cells 3 and 4, some interpolated modes away from Γ are imaginary, and are left out."]}}, "minimum_thermal_conductivity": {"method": "Cahill and Pohl's formula, for comparison, with the speeds of sound from Voigt's averages of VASP's r²SCAN+rVV10 elastic constants. For those a learned potential proposed how the ions follow a strain.", "known_error": "For about 75 oxides and nitrides, the value at 300 K was a median 1.0 times the measured one, and 0.7 to 1.6 for eight in ten. Such cells' Young's moduli average about a fifth under the measured ones, so the speeds are probably a tenth low.", "longitudinal_and_transverse_speeds_km_per_s": [5.31, 2.93], "at_300_k_w_per_m_k": 1.0, "at_high_temperature_w_per_m_k": 1.2}, "thermodynamics": {"method": "Our harmonic sums over the same r²SCAN+rVV10 modes of our DFT code, at constant volume.", "known_error": "They weren't checked against measurements. They leave out anharmonicity, expansion, the glass transition and the configurational entropy.", "heat_capacity_j_per_g_k": {"100 K": 0.154, "150 K": 0.238, "200 K": 0.308, "250 K": 0.364, "300 K": 0.408, "400 K": 0.47, "500 K": 0.51, "600 K": 0.535}, "vibrational_entropy_at_300_k_j_per_k_and_mole_of_atoms": 16.6, "zero_point_energy_mev_per_atom": 86.3}, "vibrations": {"method": "Our sums over the same harmonic r²SCAN+rVV10 modes and Allen–Feldman diffusivities of our DFT code, with the cells pooled. A participation ratio is 1 where all atoms share a mode's energy equally.", "known_error": "They weren't checked against measurements. In four cells of various glasses, VASP's wavenumbers agreed within about 5 cm⁻¹ (root mean square). So small a cell describes the lowest band poorly, and overstates a localised mode's participation ratio.", "columns": ["per cent of the modes", "their mean diffusivity in mm²/s", "per cent of the conductivity at 300 K", "their mean participation ratio at Γ", "per cent of the infrared intensity at Γ, by the Born charges of every cell"], "by_wavenumber_per_cm": {"0 to 100": [7.2, 0.577, 18.9, 0.18, 0.5], "100 to 200": [14.6, 0.377, 24.0, 0.32, 2.7], "200 to 300": [14.0, 0.329, 18.7, 0.4, 6.6], "300 to 400": [13.1, 0.297, 14.1, 0.4, 9.8], "400 to 500": [11.8, 0.255, 9.5, 0.35, 13.4], "500 to 600": [10.3, 0.249, 6.8, 0.31, 11.7], "600 to 700": [7.0, 0.245, 3.7, 0.25, 9.6], "700 to 800": [5.4, 0.195, 1.8, 0.19, 8.9], "800 to 900": [4.7, 0.134, 0.8, 0.11, 10.0], "900 to 1000": [5.5, 0.153, 0.9, 0.12, 10.9], "1000 to 1100": [4.1, 0.188, 0.6, 0.1, 10.5], "1100 to 1200": [2.0, 0.178, 0.2, 0.05, 5.1], "1200 to 1300": [0.2, 0.044, 0.0, 0.02, 0.4]}}, "dielectric_response": {"method": "Perturbation theory in r²SCAN+rVV10 by our DFT code, on a shifted 2×2×2 mesh, with the ions' part from the harmonic modes at Γ. One soft mode can dominate that part in a cell, so these are medians over every cell.", "known_error": "These weren't themselves checked against measurements. In 356 oxide cells both constants were a median 2% above those of a method in VASP, whose static constant erred by about 25% against measured oxides. That one was 1.6 to 1.8 times too high for five of nine films with much La or Zr, and only 0.4 to 0.6 of the four highest measured constants, those of Nb₂O₅, SrTa₂O₆, LaLuO₃ and a bismuth borate.", "electronic_dielectric_constant": 3.16, "static_dielectric_constant": 10.1, "mean_born_charges_e": {"Al": 2.9, "Hf": 4.62, "O": -2.01, "Si": 3.42}}, "run_times": ["r²SCAN+rVV10 relaxation, perturbation theory with a field and Allen–Feldman sums in our DFT code, 6 runs (101 atoms): 560 to 622 s each on 16 vCPUs (AMD EPYC)."]}